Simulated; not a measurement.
{"formula": "Sr4AgGa", "space_group": "P4/mmm", "property": "electric field gradients and quadrupole couplings", "method": {"name": "r²SCAN", "program": "dft", "known_error": "These runs use the DFT code's usual PAW data, as the ground state did."}, "notes": ["The gradients are for atoms at rest. Vzz is the tensor's principal value of largest size. A coupling is the size of eQVzz/h, for the isotope's tabulated quadrupole moment Q (Stone, IAEA, INDC(NDS)-0833, 2021). A site's number counts its element's sites in the structure's order.", "The gradients are those of the magnetic state, whose order, uneven filling of the orbitals or slight distortion can give a site a gradient or an asymmetry that the structure's symmetry forbids. Where it makes a site's atoms differ, the largest is given. An NQR line leaves out the hyperfine field of that order, which would split it.", "The remaining notes are on the crystal's structure and ground state.", "r²SCAN can give a metal moments that are too large, or that the real one lacks, and can choose the wrong order."], "caution": "Some of these results are doubtful; see the notes after them.", "values": {"sites": {"Sr1": {"Vzz_1e21_V_per_m2": null}, "Sr2": {"Vzz_1e21_V_per_m2": 0.24, "asymmetry": 0.0, "isotope": "87Sr", "quadrupole_coupling_size_MHz": 1.79, "highest_NQR_line_MHz": 0.298}, "Ag": {"Vzz_1e21_V_per_m2": null}, "Ga": {"Vzz_1e21_V_per_m2": -2.93, "asymmetry": 0.0, "Vzz_axis": "along c", "isotope": "69Ga", "quadrupole_coupling_size_MHz": 12.1, "highest_NQR_line_MHz": 6.05}}}, "structure": {"cell": {"a": 3.946, "c": 14.538}, "sites": [["Sr", "2g", 0, 0, 0.3716], ["Sr", "2h", 0.5, 0.5, 0.1305], ["Ag", "1a", 0, 0, 0], ["Ga", "1d", 0.5, 0.5, 0.5]], "relaxed_in": "r²SCAN", "starting_structure": "a calculated one from the Alexandria database"}, "ground_state": {"method": "r²SCAN", "program": "dft", "energy_above_hull_meV_per_atom": null, "magnetic_order": "antiferromagnetic"}, "notes_on_the_results": {"notes": ["In 10²¹ V/m², Vzz comes out as +0.38 (asymmetry 0.00) at Sr1 and +0.54 (asymmetry 0.00) at Ag. That isn't given as a value, since it changes much with the k-points.", "At Ga, a coarser mesh of k-points changes the gradient by 10%.", "At Sr2, a coarser mesh of k-points may change the gradient by up to a quarter, or by 0.04 × 10²¹ V/m² where it is small.", "The remaining notes are on the crystal's structure and ground state.", "We don't give the energy above the hull, which is in doubt."]}, "run_times": {"this_property": ["r²SCAN single point with electric field gradients (12 atoms, 512 k-points, spin-polarised): 10 min on 4 vCPUs (Intel Xeon).", "r²SCAN single point with electric field gradients on a coarser k-mesh as a check (12 atoms, 196 k-points, spin-polarised): 3.5 min on 4 vCPUs (Intel Xeon).", "Together these used 54 vCPU-minutes."]}}